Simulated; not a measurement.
{"formula": "SnB4O7", "space_group": "Pmn2_1", "property": "Raman spectrum", "method": {"name": "harmonic modes at Γ, from force constants, Born charges and Raman tensors by perturbation theory in r²SCAN, with Placzek's formula for a powder's areas at 532 nm and 300 K, off resonance", "program": "The DFT code, with our own scripts for the modes, their symmetries and their areas", "known_error": "In our tests on 40 insulators, half of 110 measured Raman lines were met within 1.4%, and nine in ten within 7%; the line of largest area was the one that is measured strongest in 8 of 10 crystals (whose spectra we took from memory), and no efficiency was set against a measured one."}, "notes": ["Strongest means of largest area. Widths aren't calculated, and a narrow line may stand taller.", "Only a few kinds of bond are examined in naming a mode's motion, so it may also stretch others.", "Polar modes are given at their transverse frequencies, with only the Raman area that is scattered within about 15 cm⁻¹ of those. Their longitudinal and oblique waves scatter at other frequencies, and are left out of the lines, the total and the shares.", "Stability away from Γ wasn't calculated.", "The values leave out spin–orbit coupling.", "The remaining notes are on the crystal's structure and ground state.", "The measured crystal that matches it was made under high pressure, and may be only metastable at normal pressure.", "The gap in r²SCAN is typically 20 to 30% too narrow, by our tests."], "values": {"lines_allowed_by_symmetry": 69, "strongest_line_cm-1": 135, "strongest_line_percent_of_area": 31, "strongest_line_efficiency_1e-9_per_cm_per_sr": 85, "total_efficiency_1e-9_per_cm_per_sr": 270, "lines": [{"frequency_cm-1": 54, "symmetry": "A1", "area_percent_of_strongest": 48, "kinetic_energy_and_motion": "Sn 96%"}, {"frequency_cm-1": 72, "symmetry": "B2", "area_percent_of_strongest": 37, "kinetic_energy_and_motion": "Sn 73%, O 20%"}, {"frequency_cm-1": 106, "symmetry": "B2", "area_percent_of_strongest": 29, "kinetic_energy_and_motion": "Sn 79%, O 16%"}, {"frequency_cm-1": 135, "symmetry": "A2", "area_percent_of_strongest": 1, "kinetic_energy_and_motion": "Sn 82%"}, {"frequency_cm-1": 135, "symmetry": "A1", "area_percent_of_strongest": 100, "kinetic_energy_and_motion": "Sn 59%, O 31%"}, {"frequency_cm-1": 136, "symmetry": "B1", "area_percent_of_strongest": 37, "kinetic_energy_and_motion": "Sn 56%, O 34%"}, {"frequency_cm-1": 163, "symmetry": "B1", "area_percent_of_strongest": "<1", "kinetic_energy_and_motion": "O 74%, B 26%"}, {"frequency_cm-1": 180, "symmetry": "A2", "area_percent_of_strongest": 2, "kinetic_energy_and_motion": "O 61%, B 22%, Sn 17%"}, {"frequency_cm-1": 230, "symmetry": "A1", "area_percent_of_strongest": 2, "kinetic_energy_and_motion": "O 94%"}, {"frequency_cm-1": 246, "symmetry": "B2", "area_percent_of_strongest": 2, "kinetic_energy_and_motion": "O 97%"}, {"frequency_cm-1": 262, "symmetry": "A2", "area_percent_of_strongest": 1, "kinetic_energy_and_motion": "O 90%"}, {"frequency_cm-1": 273, "symmetry": "B1", "area_percent_of_strongest": "<1", "kinetic_energy_and_motion": "O 97%"}, {"frequency_cm-1": 283, "symmetry": "B2", "area_percent_of_strongest": "<1", "kinetic_energy_and_motion": "O 77%, B 21%"}, {"frequency_cm-1": 299, "symmetry": "B2", "area_percent_of_strongest": 2, "kinetic_energy_and_motion": "O 80%, B 18%"}, {"frequency_cm-1": 299, "symmetry": "A1", "area_percent_of_strongest": 9, "kinetic_energy_and_motion": "O 85%"}, {"frequency_cm-1": 327, "symmetry": "A2", "area_percent_of_strongest": "<1", "kinetic_energy_and_motion": "O 91%"}, {"frequency_cm-1": 353, "symmetry": "A1", "area_percent_of_strongest": 9, "kinetic_energy_and_motion": "O 93%"}, {"frequency_cm-1": 403, "symmetry": "A2", "area_percent_of_strongest": "<1", "kinetic_energy_and_motion": "O 92%"}, {"frequency_cm-1": 422, "symmetry": "A1", "area_percent_of_strongest": 7, "kinetic_energy_and_motion": "O 96%"}, {"frequency_cm-1": 427, "symmetry": "B1", "area_percent_of_strongest": "<1", "kinetic_energy_and_motion": "O 78%, B 22%"}, {"frequency_cm-1": 437, "symmetry": "B2", "area_percent_of_strongest": "<1", "kinetic_energy_and_motion": "O 90%"}, {"frequency_cm-1": 482, "symmetry": "A2", "area_percent_of_strongest": "<1", "kinetic_energy_and_motion": "O 56%, B 44%"}, {"frequency_cm-1": 495, "symmetry": "A1", "area_percent_of_strongest": "<1", "kinetic_energy_and_motion": "O 83%, B 17%"}, {"frequency_cm-1": 495, "symmetry": "B1", "area_percent_of_strongest": "<1", "kinetic_energy_and_motion": "O 95%"}, {"frequency_cm-1": 500, "symmetry": "B2", "area_percent_of_strongest": "<1", "kinetic_energy_and_motion": "O 94%"}, {"frequency_cm-1": 523, "symmetry": "A2", "area_percent_of_strongest": 2, "kinetic_energy_and_motion": "O 70%, B 30%"}, {"frequency_cm-1": 545, "symmetry": "B2", "area_percent_of_strongest": "<1", "kinetic_energy_and_motion": "O 91%"}, {"frequency_cm-1": 558, "symmetry": "A1", "area_percent_of_strongest": 1, "kinetic_energy_and_motion": "O 79%, B 21%"}, {"frequency_cm-1": 605, "symmetry": "A2", "area_percent_of_strongest": "<1", "kinetic_energy_and_motion": "O 65%, B 35%"}, {"frequency_cm-1": 608, "symmetry": "B1", "area_percent_of_strongest": "<1", "kinetic_energy_and_motion": "O 82%, B 18%"}, {"frequency_cm-1": 611, "symmetry": "B2", "area_percent_of_strongest": "<1", "kinetic_energy_and_motion": "O 87%"}, {"frequency_cm-1": 614, "symmetry": "B1", "area_percent_of_strongest": "<1", "kinetic_energy_and_motion": "B 62%, O 38%; stretches B–O"}, {"frequency_cm-1": 619, "symmetry": "A1", "area_percent_of_strongest": "<1", "kinetic_energy_and_motion": "O 65%, B 35%"}, {"frequency_cm-1": 625, "symmetry": "A2", "area_percent_of_strongest": "<1", "kinetic_energy_and_motion": "B 66%, O 34%; stretches B–O"}, {"frequency_cm-1": 631, "symmetry": "A1", "area_percent_of_strongest": 2, "kinetic_energy_and_motion": "O 62%, B 38%"}, {"frequency_cm-1": 653, "symmetry": "B1", "area_percent_of_strongest": "<1", "kinetic_energy_and_motion": "O 67%, B 33%"}, {"frequency_cm-1": 700, "symmetry": "A1", "area_percent_of_strongest": 1, "kinetic_energy_and_motion": "B 51%, O 49%"}, {"frequency_cm-1": 708, "symmetry": "B2", "area_percent_of_strongest": "<1", "kinetic_energy_and_motion": "B 52%, O 48%"}, {"frequency_cm-1": 712, "symmetry": "A2", "area_percent_of_strongest": "<1", "kinetic_energy_and_motion": "O 54%, B 46%; stretches B–O"}, {"frequency_cm-1": 720, "symmetry": "A1", "area_percent_of_strongest": "<1", "kinetic_energy_and_motion": "O 55%, B 45%; stretches B–O"}, {"frequency_cm-1": 737, "symmetry": "A2", "area_percent_of_strongest": "<1", "kinetic_energy_and_motion": "O 82%, B 17%"}, {"frequency_cm-1": 773, "symmetry": "B1", "area_percent_of_strongest": "<1", "kinetic_energy_and_motion": "O 85%; stretches B–O"}, {"frequency_cm-1": 788, "symmetry": "B1", "area_percent_of_strongest": "<1", "kinetic_energy_and_motion": "O 52%, B 48%; stretches B–O"}, {"frequency_cm-1": 789, "symmetry": "B2", "area_percent_of_strongest": "<1", "kinetic_energy_and_motion": "B 50%, O 50%; stretches B–O"}, {"frequency_cm-1": 798, "symmetry": "A2", "area_percent_of_strongest": "<1", "kinetic_energy_and_motion": "O 84%, B 16%"}, {"frequency_cm-1": 801, "symmetry": "B2", "area_percent_of_strongest": "<1", "kinetic_energy_and_motion": "O 94%; stretches B–O"}, {"frequency_cm-1": 809, "symmetry": "A1", "area_percent_of_strongest": "<1", "kinetic_energy_and_motion": "O 89%"}, {"frequency_cm-1": 865, "symmetry": "A1", "area_percent_of_strongest": 3, "kinetic_energy_and_motion": "O 52%, B 48%"}, {"frequency_cm-1": 872, "symmetry": "B2", "area_percent_of_strongest": "<1", "kinetic_energy_and_motion": "O 61%, B 39%; stretches B–O"}, {"frequency_cm-1": 874, "symmetry": "B1", "area_percent_of_strongest": "<1", "kinetic_energy_and_motion": "O 67%, B 32%; stretches B–O"}, {"frequency_cm-1": 905, "symmetry": "B1", "area_percent_of_strongest": 1, "kinetic_energy_and_motion": "B 79%, O 21%; stretches B–O"}, {"frequency_cm-1": 934, "symmetry": "B2", "area_percent_of_strongest": "<1", "kinetic_energy_and_motion": "B 80%, O 20%; stretches B–O"}, {"frequency_cm-1": 934, "symmetry": "A2", "area_percent_of_strongest": 1, "kinetic_energy_and_motion": "B 67%, O 33%; stretches B–O"}, {"frequency_cm-1": 946, "symmetry": "B1", "area_percent_of_strongest": "<1", "kinetic_energy_and_motion": "O 55%, B 45%; stretches B–O"}, {"frequency_cm-1": 949, "symmetry": "B2", "area_percent_of_strongest": "<1", "kinetic_energy_and_motion": "B 62%, O 38%; stretches B–O"}, {"frequency_cm-1": 982, "symmetry": "B1", "area_percent_of_strongest": "<1", "kinetic_energy_and_motion": "B 62%, O 38%; stretches B–O"}, {"frequency_cm-1": 1004, "symmetry": "A1", "area_percent_of_strongest": 4, "kinetic_energy_and_motion": "B 91%; stretches B–O"}, {"frequency_cm-1": 1007, "symmetry": "A2", "area_percent_of_strongest": "<1", "kinetic_energy_and_motion": "O 63%, B 37%; stretches B–O"}, {"frequency_cm-1": 1021, "symmetry": "A1", "area_percent_of_strongest": "<1", "kinetic_energy_and_motion": "B 56%, O 44%; stretches B–O"}, {"frequency_cm-1": 1021, "symmetry": "A2", "area_percent_of_strongest": "<1", "kinetic_energy_and_motion": "B 57%, O 43%; stretches B–O"}, {"frequency_cm-1": 1026, "symmetry": "B2", "area_percent_of_strongest": 1, "kinetic_energy_and_motion": "B 71%, O 29%; stretches B–O"}, {"frequency_cm-1": 1079, "symmetry": "A2", "area_percent_of_strongest": "<1", "kinetic_energy_and_motion": "B 82%, O 18%; stretches B–O"}, {"frequency_cm-1": 1085, "symmetry": "A1", "area_percent_of_strongest": 4, "kinetic_energy_and_motion": "B 82%, O 18%; stretches B–O"}, {"frequency_cm-1": 1101, "symmetry": "B1", "area_percent_of_strongest": 1, "kinetic_energy_and_motion": "B 63%, O 37%; stretches B–O"}, {"frequency_cm-1": 1102, "symmetry": "B2", "area_percent_of_strongest": 2, "kinetic_energy_and_motion": "B 67%, O 33%; stretches B–O"}, {"frequency_cm-1": 1138, "symmetry": "A2", "area_percent_of_strongest": "<1", "kinetic_energy_and_motion": "O 51%, B 49%; stretches B–O"}, {"frequency_cm-1": 1155, "symmetry": "A1", "area_percent_of_strongest": "<1", "kinetic_energy_and_motion": "O 54%, B 46%; stretches B–O"}, {"frequency_cm-1": 1191, "symmetry": "B1", "area_percent_of_strongest": "<1", "kinetic_energy_and_motion": "B 61%, O 39%; stretches B–O"}, {"frequency_cm-1": 1335, "symmetry": "B2", "area_percent_of_strongest": "<1", "kinetic_energy_and_motion": "B 66%, O 34%; stretches B–O"}], "optical_modes_by_where_symmetry_allows_them": {"Raman": "17A2", "Raman and infrared": "18A1 + 16B1 + 18B2"}, "mean_electronic_permittivity": 3.75}, "structure": {"cell": {"a": 10.872, "b": 4.451, "c": 4.237}, "sites": [["Sn", "2a", 0, 0.1705, 0], ["B", "4b", 0.1227, 0.6721, 0.445], ["B", "4b", 0.2489, 0.8238, 0.9143], ["O", "2a", 0, 0.768, 0.3361], ["O", "4b", 0.1382, 0.7273, 0.7744], ["O", "4b", 0.143, 0.3591, 0.3645], ["O", "4b", 0.2189, 0.8713, 0.2684]], "relaxed_in": "r²SCAN", "starting_structure": "a measured one from the Crystallography Open Database"}, "ground_state": {"method": "r²SCAN", "program": "dft", "energy_above_hull_meV_per_atom": 0, "magnetic_order": "none"}, "notes_on_the_results": {"notes": ["A spectrum might not resolve the strongest and the lines at 134.7 and 136.0 cm⁻¹. As one line, they would have an efficiency of 117 × 10⁻⁹ per cm and steradian, but only vibrations that symmetry makes equal count as one line here.", "In the vibration at 135 cm⁻¹, with the largest move of an atom taken as 0.1 Å, the first-order changes of length include −0.05 to +0.10 Å for Sn–O (2.29 to 2.66 Å long, and changing most at 2.29)."]}, "run_times": {"this_property": ["r²SCAN DFPT Γ-point phonons, permittivity and Born charges with their ground state (24 atoms, 60 k-points, further k-points of its own for the field's response): 56 s on 16 vCPUs (AMD EPYC).", "r²SCAN DFPT Raman tensors and χ⁽²⁾ with their ground state (24 atoms, 32 k-points, 60-point k-mesh for the density and further k-points of its own for the field's response): 59 s on 16 vCPUs (AMD EPYC).", "Together these used 31 vCPU-minutes."]}}